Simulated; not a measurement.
{"formula": "Pb2Cu2Br7", "space_group": "C2/m", "property": "magnetic ground state among collinear orders", "method": {"name": "r²SCAN+rVV10", "program": "dft", "known_error": "On insulators without a U in our tests, it told rightly whether a magnet has a net moment or is an antiferromagnet in 124 of 135, missed measured ordered moments by 0.4 μB on average, and gave an order to 9 of 22 that really have none. Its competing phases and elements may have used any of our builds. Put on one zero, their energies agreed within 0.13 meV per atom in nine of ten, but about one magnetic run in fifty ended in another state."}, "notes": ["The moments are spins alone, and a site's is that within a sphere whose radius is about 0.4 of its atom's shortest bond.", "A label such as Br1 counts that element's sites, in the structure's order.", "The values with spin–orbit coupling rest on a further run, with no atom moved and the spins started along c. All the others leave it out.", "r²SCAN binds monovalent Cu in halides too weakly against divalent Cu and the metal, by 0.3 to 0.5 eV for each Cu atom in our tests against measurement. So it makes the real CuCl, CuBr and CuI unstable, and halides with less Cu too stable.", "Without a U, the gap in r²SCAN+rVV10 of a compound with moments on an open d shell can be several times too narrow."], "caution": "Some of these results are doubtful; see the notes after them.", "structure": {"cell": {"a": 9.346, "b": 11.298, "c": 6.807, "beta": 98.54}, "sites": [["Pb", "4g", 0, 0.2903, 0], ["Cu", "4i", 0.2443, 0, 0.4325], ["Br", "2c", 0, 0, 0.5], ["Br", "4i", 0.6248, 0, 0.2301], ["Br", "8j", 0.2288, 0.3179, 0.7367]], "relaxed_in": "r²SCAN+rVV10", "starting_structure": "a calculated one from the Alexandria database"}, "values": {"magnetic_order": "antiferromagnetic", "kind_of_order_is_decided_in_this_method": true, "net_moment_μB_per_formula_unit": 0.0, "site_moments_μB": {"Cu": [0.3, -0.3], "Br1": [0.1, -0.1]}, "with_spin_orbit": {"sizes_of_spin_moments_μB": {"Cu": 0.3}}, "without_it_on_the_same_k_points": {"sizes_of_spin_moments_μB": {"Cu": 0.3}}, "list_of_orders": [{"order": "the ground state's order (spins opposed in none of the Cu–Cu pairs at 4.69 Å, all at 5.69 Å and all at 6.83 Å)", "energy_meV_per_magnetic_atom": -3.3}, {"order": "spins opposed in none of the Cu–Cu pairs at 4.69 Å, none at 5.69 Å and all at 6.83 Å", "energy_meV_per_magnetic_atom": -1.1}, {"order": "spins opposed in all of the Cu–Cu pairs at 4.69 Å, half at 5.69 Å and none at 6.83 Å", "energy_meV_per_magnetic_atom": -0.6}, {"order": "spins opposed in all of the Cu–Cu pairs at 4.69 Å, half at 5.69 Å and all at 6.83 Å", "energy_meV_per_magnetic_atom": -0.1}, {"order": "parallel spins", "energy_meV_per_magnetic_atom": 0}]}, "ground_state": {"method": "r²SCAN+rVV10", "program": "dft", "energy_above_hull_meV_per_atom": 94}, "notes_on_the_results": {"notes": ["By their coarse meshes of k-points, the list's energies can be several meV off.", "The crystal's relaxation moved far from the starting structure.", "Spins are parallel out to 4.79 Å, and opposed in all of the Cu–Cu pairs at 5.72 Å and in all at 6.81 Å. The pairs that Br bridges at over 140° are Cu–Br–Cu at 4.79 Å (180°), all parallel.", "This is the lowest state found from 18 collinear starts. The list's distances and energies, per Cu, are from rougher runs with fewer k-points, on the structure relaxed from parallel spins. With the two compared states relaxed and with the full k-points, this state lies 1.1 meV per Cu below parallel spins. The list leaves out further states, from +0.2 up."]}}